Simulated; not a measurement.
{"formula": "MgAu", "space_group": "Pm-3m", "property": "Bader charges", "method": {"name": "r²SCAN, with Bader's analysis of the density", "program": "our DFT code", "known_error": "In our tests on over 100 crystals, our DFT code's and VASP's mean charges of an element differed by 0.01 e in the median, and by about 0.3 e at most, in perchlorates, where our DFT code's match a calculation with all the electrons."}, "notes": ["A Bader charge is not an oxidation state: in a salt it's usually smaller, and in an alloy it also counts how the atoms share the space.", "Our own script averages the atoms' charges, and gives any maximum of the density on a bond between two like atoms of a non-metal or metalloid to those atoms.", "Electrons between the atoms, as in an electride, count as an atom's unless the density has a maximum there.", "The values leave out spin–orbit coupling."], "caution": "The crystal's structure or ground state is in some doubt; see the notes after the results.", "values": {"mean_charges_e": {"Mg": 1.62, "Au": -1.62}, "mean_basin_volumes_Å3": {"Mg": 5.7, "Au": 29.3}}, "structure": {"cell": {"a": 3.272}, "sites": [["Mg", "1a", 0, 0, 0], ["Au", "1b", 0.5, 0.5, 0.5]], "relaxed_in": "r²SCAN", "starting_structure": "a calculated one from the Open Quantum Materials Database"}, "ground_state": {"method": "r²SCAN", "program": "our DFT code", "energy_above_hull_meV_per_atom": 0, "magnetic_order": "none"}, "notes_on_the_results": {"notes": ["The remaining notes are on the crystal's structure and ground state.", "The crystal's relaxation began in space group P4/mmm with 2 atoms in the primitive cell, and ended within 0.03 Å of the higher symmetry of space group Pm-3m.", "Learned potentials relaxed some other structures of this formula and put them higher, and DFT didn't calculate them, so one may still be lower."]}, "run_times": {"this_property": ["Our DFT code, r²SCAN single point with Bader charges (2 atoms, 5,600 k-points): 6 s on 4 vCPUs (AMD EPYC)."]}}